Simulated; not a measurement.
{"series": "Capture at the (+3/+2) level of defects on a site of O in polar orthorhombic HfO₂", "what_changes": "the atom that is put in", "about": "These values are gathered from the members' own records, and the series may have further members that aren't given here. A pair of members is compared in the methods that have both. The methods disagree on it if two put it in opposite orders, each by more than any stated margin, and it's otherwise too close to tell if one is within that margin. Signs are counted likewise. A percentage is null where the mean size is within the margin. Agreement between methods doesn't show that they're right.", "quantities": [{"quantity": "the level above the valence band, in eV", "methods_and_checks": ["DFT, in supercells of 120 to 224 sites, with the screened hybrid HSE06, r²SCAN with 1/ε∞ of exact exchange (DD-r²SCAN), the middle-range hybrid HISS and plain r²SCAN. Each has its own band edges and its own curves, along the line between the two charges' minima. A small v is a vacancy. HSE06's levels passed their lab check, missing 55 measured ones, mostly in Si, Ge and GaN, by 0.13 eV on average (10% of the gap), while HISS's and r²SCAN's failed it. HSE06's differences within a host missed by 0.14 eV, nearly their own mean size, its only three in oxides were about 0.4 eV too shallow, and no gate oxide or silicon nitride was checked."], "members": [{"member": "C_O", "note": "It lies on site 2 of O's 2 kinds (4 Hf at a mean 2.18 Å in the crystal). Its own record has further notes. In C_O(+3), C has left its site. In C_O(+2), C has left its site.", "HSE06": 2.92, "DD-r²SCAN": 3.39, "HISS": 3.56, "r²SCAN": 2.15}, {"member": "N_O", "note": "It lies on site 1 of O's 2 kinds (3 Hf at a mean 2.10 Å in the crystal). Its own record has further notes. In N_O(+3), N has left its site.", "HSE06": 1.61, "DD-r²SCAN": 1.78, "HISS": 2.07, "r²SCAN": 0.65}], "agreement": {"margin": 0.03, "all methods": {"on_each_member's_sign": {"agree": 2, "disagree": 0}, "on_each_pair's_order": {"agree": 1, "disagree": 0}}, "DD-r²SCAN against HSE06": {"on_each_member's_sign": {"agree": 2, "disagree": 0}, "on_each_pair's_order": {"agree": 1, "disagree": 0}, "mean_difference": 0.32, "mean_absolute_difference_as_percent_of_the_mean_size": 14.1, "mean_absolute_difference_in_changes_between_members_as_percent_of_their_mean_size": 22.9}, "HISS against HSE06": {"on_each_member's_sign": {"agree": 2, "disagree": 0}, "on_each_pair's_order": {"agree": 1, "disagree": 0}, "mean_difference": 0.55, "mean_absolute_difference_as_percent_of_the_mean_size": 24.3, "mean_absolute_difference_in_changes_between_members_as_percent_of_their_mean_size": 13.7}, "r²SCAN against HSE06": {"on_each_member's_sign": {"agree": 2, "disagree": 0}, "on_each_pair's_order": {"agree": 1, "disagree": 0}, "mean_difference": -0.865, "mean_absolute_difference_as_percent_of_the_mean_size": 38.2, "mean_absolute_difference_in_changes_between_members_as_percent_of_their_mean_size": 14.5}}}, {"quantity": "the mean of the two charges' relaxation energies, in eV", "methods_and_checks": ["DFT, in supercells of 120 to 224 sites, with the screened hybrid HSE06, r²SCAN with 1/ε∞ of exact exchange (DD-r²SCAN), the middle-range hybrid HISS and plain r²SCAN. Each has its own band edges and its own curves, along the line between the two charges' minima. A small v is a vacancy. These missed their lab check: 20 in HSE06, mostly in GaN, were too large by 0.17 eV on average (53% of their mean), as an offset and not a factor, though changes within a host were good to 28%."], "members": [{"member": "C_O", "note": "It lies on site 2 of O's 2 kinds (4 Hf at a mean 2.18 Å in the crystal). Its own record has further notes. In C_O(+3), C has left its site. In C_O(+2), C has left its site.", "HSE06": 1.19, "DD-r²SCAN": 1.23, "HISS": 1.27, "r²SCAN": 1.13}, {"member": "N_O", "note": "It lies on site 1 of O's 2 kinds (3 Hf at a mean 2.10 Å in the crystal). Its own record has further notes. In N_O(+3), N has left its site. r²SCAN's rests on an extended curve.", "HSE06": 3.09, "DD-r²SCAN": 3.25, "HISS": 3.46, "r²SCAN": 2.74}], "agreement": {"margin": 0.03, "all methods": {"on_each_member's_sign": {"agree": 2, "disagree": 0}, "on_each_pair's_order": {"agree": 1, "disagree": 0}}, "DD-r²SCAN against HSE06": {"on_each_member's_sign": {"agree": 2, "disagree": 0}, "on_each_pair's_order": {"agree": 1, "disagree": 0}, "mean_difference": 0.1, "mean_absolute_difference_as_percent_of_the_mean_size": 4.7, "mean_absolute_difference_in_changes_between_members_as_percent_of_their_mean_size": 6.3}, "HISS against HSE06": {"on_each_member's_sign": {"agree": 2, "disagree": 0}, "on_each_pair's_order": {"agree": 1, "disagree": 0}, "mean_difference": 0.225, "mean_absolute_difference_as_percent_of_the_mean_size": 10.5, "mean_absolute_difference_in_changes_between_members_as_percent_of_their_mean_size": 15.3}, "r²SCAN against HSE06": {"on_each_member's_sign": {"agree": 2, "disagree": 0}, "on_each_pair's_order": {"agree": 1, "disagree": 0}, "mean_difference": -0.205, "mean_absolute_difference_as_percent_of_the_mean_size": 9.6, "mean_absolute_difference_in_changes_between_members_as_percent_of_their_mean_size": 15.3}}}, {"quantity": "the classical barrier to capturing an electron, in eV, where the level is in the gap and the curves give one under 2.5", "methods_and_checks": ["DFT, in supercells of 120 to 224 sites, with the screened hybrid HSE06, r²SCAN with 1/ε∞ of exact exchange (DD-r²SCAN), the middle-range hybrid HISS and plain r²SCAN. Each has its own band edges and its own curves, along the line between the two charges' minima. A small v is a vacancy. These missed their lab check: half of 16 in HSE06 were 0.12 to 2.3 eV where the measured activation energy is under 0.09, so a high one doesn't show that the real capture is slow."], "members": [{"member": "C_O", "note": "It lies on site 2 of O's 2 kinds (4 Hf at a mean 2.18 Å in the crystal). Its own record has further notes. In C_O(+3), C has left its site. In C_O(+2), C has left its site."}, {"member": "N_O", "note": "It lies on site 1 of O's 2 kinds (3 Hf at a mean 2.10 Å in the crystal). Its own record has further notes. In N_O(+3), N has left its site. HSE06's, DD-r²SCAN's, HISS's and r²SCAN's rest on an extended curve.", "HSE06": 0.0, "DD-r²SCAN": 0.03, "HISS": 0.0, "r²SCAN": 0.0}]}, {"quantity": "the classical barrier to capturing a hole, in eV, where the level is in the gap and the curves give one under 2.5", "methods_and_checks": ["DFT, in supercells of 120 to 224 sites, with the screened hybrid HSE06, r²SCAN with 1/ε∞ of exact exchange (DD-r²SCAN), the middle-range hybrid HISS and plain r²SCAN. Each has its own band edges and its own curves, along the line between the two charges' minima. A small v is a vacancy. These missed their lab check: half of 16 in HSE06 were 0.12 to 2.3 eV where the measured activation energy is under 0.09, so a high one doesn't show that the real capture is slow."], "members": [{"member": "C_O", "note": "It lies on site 2 of O's 2 kinds (4 Hf at a mean 2.18 Å in the crystal). Its own record has further notes. In C_O(+3), C has left its site. In C_O(+2), C has left its site."}, {"member": "N_O", "note": "It lies on site 1 of O's 2 kinds (3 Hf at a mean 2.10 Å in the crystal). Its own record has further notes. In N_O(+3), N has left its site."}]}]}